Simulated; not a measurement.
{"formula": "Sc2FeZnC", "space_group": "P4/mmm", "property": "surface energy and work function", "of": {"face": "(1 1 0)", "terminations": ["FeZnC, with 2 Sc at 1.61 Å beneath it as cut", "2 Sc, with FeZnC at 1.61 Å beneath it as cut"]}, "method": {"name": "r²SCAN on a slab", "program": "dft", "known_error": "In our r²SCAN tests on four faces of Fe and Ni, work functions were 0.25 to 1.0 eV too low, and Fe's mean surface energy matched measurement; other magnets' are untested."}, "notes": ["The slab was started in the crystal's magnetic order, and no other was tried at the face.", "The surface stress is rough: in our test on one face of a metal, it went from 0.8 to 1.9 N/m with the mesh and the thickness.", "The moments are sizes, for each element's outermost atoms, however deep those lie. Each is within a sphere whose radius is about 0.4 of its atom's shortest bond, so a change in that bond at the face changes the value by that alone.", "The slab's two sides differ, so its energy and stress are their means, and any pair of numbers is in the order of the terminations.", "The slab is bare and stoichiometric. A learned potential (PET-OMat) chose its cut and starting positions, from which r²SCAN relaxed it, with its middle held. A reconstruction may have been missed, and no other thickness was tried.", "The remaining notes are on the crystal's structure and ground state.", "r²SCAN puts the magnetic metals Cr, Fe and Co too low in energy beside many of their compounds, so one that has been made can seem unstable, most of all where that element is among its competing phases.", "r²SCAN can give a metal moments that are too large, or that the real one lacks, and can choose the wrong order."], "values": {"mean_surface_energy_J_per_m2": 2.06, "work_function_eV": [4.47, 3.35], "mean_tensile_surface_stress_averaged_over_directions_N_per_m": 0.8, "outer_atoms_move_out_from_slab_middle_A": [{"Fe": -0.15, "Zn": -0.03, "C": -0.09}, {"Sc": -0.07}], "moment_within_spheres_of_topmost_atoms_μB": [{"Fe": 2.15}, {"Fe": 1.88}], "their_moment_within_spheres_in_the_crystal_μB": [{"Fe": 1.84}, {"Fe": 1.84}]}, "structure": {"cell": {"a": 4.556, "c": 3.685}, "sites": [["Sc", "2e", 0, 0.5, 0.5], ["Fe", "1a", 0, 0, 0], ["Zn", "1c", 0.5, 0.5, 0], ["C", "1b", 0, 0, 0.5]], "relaxed_in": "r²SCAN", "starting_structure": "a calculated one from the Open Quantum Materials Database", "slab": {"atoms": 40, "thickness_A": 12.9, "surface_cell": {"a": 6.44, "b": 7.37, "gamma": 90.0}}}, "ground_state": {"method": "r²SCAN", "program": "dft", "energy_above_hull_meV_per_atom": 45, "magnetic_order": "antiferromagnetic"}, "notes_on_the_results": {"notes": ["The cut breaks 16.8 Sc–Fe (2.93 Å), 16.8 Sc–Zn (2.93 Å), 8.4 Fe–Zn (3.22 Å), 8.4 Sc–C (2.28 Å) and 8.4 Sc–Sc (3.22 Å) bonds per nm², for the two new faces together.", "Another cut of this face gives 2.16 J/m²."]}, "run_times": {"this_property": ["The learned potential PET-OMat, first guess at the structure, which DFT may not use (10 atoms): 8 s on 4 vCPUs (Intel Xeon).", "The learned potential PET-OMat, screening and relaxations of candidate slabs, 3 runs (at most 96 atoms): from 69 s (1 face) to 3.8 min (12 faces) on 16 vCPUs (AMD EPYC), summing to 6.6 min.", "r²SCAN relaxation in a fixed cell, 5 runs (spin-polarised, cell with vacuum): from 52 s (20 atoms, 64 k-points, 5 steps) to 1.9 min (40 atoms, 30 k-points, 5 steps) on 16 vCPUs (AMD EPYC), summing to 8.0 min.", "r²SCAN single point, 9 runs (spin-polarised): from 18 s (10 atoms, 1,296 k-points) to 2.8 min (30 atoms, 96 k-points, cell with vacuum) on 16 vCPUs, summing to 13 min.", "Together these used 7.5 vCPU-hours.", "These runs were for 5 cuts of its faces together."]}}